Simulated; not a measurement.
{"formula": "K2Sb(SO4)F3", "space_group": "P2_12_12_1", "property": "orbital make-up of the electronic states", "method": {"name": "r²SCAN, with Löwdin's projections of the states", "program": "our DFT code", "known_error": "In our tests on 61 crystals, our DFT code and VASP agreed within 0.05 eV on a centre and 1 point on a share nine times in ten, but another choice of orbitals often changes a share by 10 to 60% of itself, and typically moves a centre by 0.1 eV, or by 0.3 for an early metal's d and 0.7 for a metal's p."}, "notes": ["Our DFT code projects the states on free atoms' orbitals, made orthogonal by Löwdin's method, and our own script averages over energy, so counts and shares are approximate.", "A shell's centre is the mean energy of the middle 80% of its filled states, over all its element's atoms, and its marks are the means around their 10% and 90% points. Its count includes its share of the bonds, so a formally empty shell has one too.", "What a shell has below the lowest energy that is counted, as in the 2s bands of N, O and F, is left out, so its count can be short.", "Energies are from the valence-band top, and states are counted down to −12 eV, or −17 for K 3p and Sb 5s. A shell may have gaps between its marks, so its centre is a mean and needn't be a level. Weight in a distant band can pull a mark far out, and the centre too.", "The shares of the highest filled and the lowest empty state are means over any states that are degenerate with them. Those within 0.3 eV can differ, since a flatter band nearby can outweigh that state.", "The rest of the states lies in shells that aren't named, such as most elements' outer s, or in no orbital, as between the atoms. Most metals' empty p shells aren't projected on, so their neighbours' counts and shares take in part of that weight.", "These states are calculated without spin–orbit coupling, which would split Sb 5p.", "The remaining notes are on the crystal's structure and ground state.", "The gap in r²SCAN is typically 20 to 30% too narrow, by our tests."], "values": {"filled_shells": {"K 3p": {"electrons_per_atom": 6.0, "centre_eV": -11.0, "lower_mark_eV": -11.1, "upper_mark_eV": -10.9}, "Sb 5s": {"electrons_per_atom": 1.6, "centre_eV": -5.24, "lower_mark_eV": -9.2, "upper_mark_eV": -0.1}, "Sb 5p": {"electrons_per_atom": 1.3, "centre_eV": -3.75, "lower_mark_eV": -6.8, "upper_mark_eV": -0.2}, "S 3p": {"electrons_per_atom": 1.2, "centre_eV": -5.9, "lower_mark_eV": -6.7, "upper_mark_eV": -3.9}, "O 2p": {"electrons_per_atom": 4.9, "centre_eV": -2.7, "lower_mark_eV": -6.7, "upper_mark_eV": -0.3}, "F 2p": {"electrons_per_atom": 5.7, "centre_eV": -3.36, "lower_mark_eV": -5.2, "upper_mark_eV": -2.4}}, "shares_within_0.3_eV_of_the_valence_band_top_percent": {"O 2p": 64, "Sb 5s": 15, "F 2p": 10, "Sb 5p": 8, "the rest": 3}, "shares_within_0.3_eV_of_the_conduction_band_bottom_percent": {"Sb 5p": 63, "F 2p": 8, "O 2p": 6, "S 3p": 2, "Sb 5s": 2, "the rest": 19}, "shares_of_the_highest_filled_state_percent": {"O 2p": 55, "Sb 5s": 19, "F 2p": 12, "Sb 5p": 10, "the rest": 2}, "shares_of_the_lowest_empty_state_percent": {"Sb 5p": 64, "F 2p": 8, "O 2p": 6, "S 3p": 1, "Sb 5s": 1, "the rest": 20}}, "structure": {"cell": {"a": 5.675, "b": 9.027, "c": 14.023}, "sites": [["K", "4a", 0.004, 0.0007, 0.1886], ["K", "4a", 0.0213, 0.8178, 0.8873], ["Sb", "4a", 0.0295, 0.4432, 0.0236], ["S", "4a", 0.0299, 0.7041, 0.6597], ["O", "4a", 0.0824, 0.62, 0.5694], ["O", "4a", 0.0837, 0.348, 0.8688], ["O", "4a", 0.1351, 0.1184, 0.7824], ["O", "4a", 0.2505, 0.7339, 0.7112], ["F", "4a", 0.0493, 0.5959, 0.1284], ["F", "4a", 0.2128, 0.0781, 0.5355], ["F", "4a", 0.2422, 0.5828, 0.9599]], "relaxed_in": "r²SCAN", "starting_structure": "a measured one from the Crystallography Open Database"}, "ground_state": {"method": "r²SCAN", "program": "our DFT code", "energy_above_hull_meV_per_atom": 0, "magnetic_order": "none"}, "notes_on_the_results": {"notes": ["The highest energy at which K 3p holds most of the states is −10.84 eV, and the next band begins 1.45 eV above that."]}, "run_times": {"this_property": ["Our DFT code, r²SCAN single point with density of states (44 atoms, 45 k-points, 240-point k-mesh for the density of states): 4.0 min on 16 vCPUs (AMD EPYC)."]}}